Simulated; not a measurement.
{"material": "amorphous B₇₆H₂₄ at 2.201 g/cm³", "family": "covalent amorphous films", "design": {"base": "B", "second": "H", "second_percent": 24, "third": null, "third_percent": 0, "fourth": null, "fourth_percent": 0, "packing": 102}, "nominal_atomic_percent": {"B": 76.0, "H": 24.0}, "method": "Learned potentials (NEPs) cooled 6 melts of about 121 atoms (starting temperature 2100 to 2500 K) at 4.5 to 5.4 K/ps, at the design's density. Of several coolings of each, the amorphous one of lowest energy was annealed by the learned potential PET-MAD. The amorphous ones were 6 from NEP89. r²SCAN+rVV10 then relaxed each glass's atoms at 0 K. Springs hindered gas molecules from forming while it was hot, and where there is Si they also hinder any O from bonding to C or H. The density is an input. So fast a quench leaves far more dangling bonds than a real film has, and the composition may really crystallise or unmix. VASP then calculated the cells in r²SCAN+rVV10 at one k-point, without spin. A cell counts as relaxed if no force is over 0.15 eV/Å. A learned potential proposes how the ions follow a strain or a field, and directions in which it slides are pinned. That can leave one cell's modulus a fifth too high. The moduli are Voigt's averages, an upper bound. Neighbours are counted within 0.4 Å of the sum of their covalent radii but not across four-membered rings, and their means are over the atoms other than hydrogen. The mean bond length averages each kind of bond's median, and leaves out bonds to hydrogen. The formation energy is from the elements' crystals and molecules, whose runs had their own cutoff and k-meshes, with no correction. The electrons' responses are plain r²SCAN's. The spectrum is of independent electrons on a finer mesh, with the empty bands raised by HSE06's shift. The index is at 633 nm, from ε∞ in a finite field, with that spectrum's dispersion. A defect's absorption can pull a cell's index below √ε∞.", "check_against_measurements": {"summary": "Against measurements on deposited films, at their measured densities, this method's mean error, and its root-mean-square error in a change, were: Young's modulus 15% high and 31% (9 cases, and 4 with no value); index 31% high and 76% (10 cases, and 7 with no value); dielectric constant κ 4% low and 23% (13 cases, and 1 with no value). Over amorphous materials of all sorts, they were 1% high and 2% for 50 bond lengths, and 1% high and 13% for 53 coordination numbers. The index did no better than predicting no change. No formation energy or thermal conductivity was compared.", "properties": {"Young's modulus": {"bar": "missed, with an error in a change of 31%, against a bar of 22% and 143% for predicting no change", "least_change_taken_as_resolved": "37%"}, "dielectric constant κ": {"bar": "missed, with an error in a change of 23%, against a bar of 15% and 40% for predicting no change", "least_change_taken_as_resolved": "27%"}, "mean bond length": {"bar": "missed, with an error in a change of 2.7% among films, against a bar of 2% and 22% for predicting no change", "least_change_taken_as_resolved": "4%"}, "mean coordination number": {"bar": "missed, with an error in a change of 13% (15% among films), against a bar of 10% and 69% for predicting no change", "least_change_taken_as_resolved": "17%"}}, "failed": {"refractive index": "an error in a change of 76%, against a bar of 3.5% and 18% for predicting no change"}}, "caution": "Some of these results are doubtful; see the notes after them.", "density_g_per_cm3": {"mean": 2.201, "standard_error": 0.0, "cells": 6}, "youngs_modulus_gpa": {"mean": 289.385, "standard_error": 7.327, "cells": 6}, "mean_coordination": {"mean": 6.195, "standard_error": 0.036, "cells": 6}, "mean_bond_length_angstrom": {"mean": 1.759, "standard_error": 0.004, "cells": 6}, "formation_energy_ev_per_atom": {"mean": 0.137, "standard_error": 0.007, "cells": 6}, "pressure_gpa": {"mean": 13.945, "standard_error": 0.764, "cells": 6}, "reuss_lower_bound_on_youngs_modulus_gpa": 266.286, "neighbours": {"B": {"B": {"number": 5.811, "median_distance_angstrom": 1.759}, "H": {"number": 0.384, "median_distance_angstrom": 1.179}}, "H": {"B": {"number": 1.213, "median_distance_angstrom": 1.179}}}, "notes_on_the_results": {"known_limit": "A later test found that the cells of amorphous B₇₆H₂₄ at 2.201 g/cm³ (a packing of 102) have partly unmixed. On average, B is 95% of the atoms in a cell's richer half and 58% in the other, where a random mix would give about 82% and 69%. The means over the cells may therefore depend on their size, and needn't be a uniform film's. ", "remarks": ["Cell 1 gave no response to a field. Its ε∞ was very uneven or far too large, as a level in the gap can make it, and is left out.", "Cell 2 gave no response to a field. Its Born charges missed their sum rule by over 0.1 e an atom, as a stalled run's can, and it is left out.", "Cell 3 gave no response to a field. Its ε∞ was very uneven or far too large, as a level in the gap can make it, and is left out.", "Cell 4 gave no ions' response. The learned potential, which proposes the ions' moves, kept sliding into other minima.", "HSE06's highest filled and lowest empty levels at Γ, which may be a defect's, lie 0.38, 0.71, 0.94, 0.83 eV apart in the cells. It puts the six levels on each side of the gap 0.56 eV further apart, on average, than r²SCAN does."]}, "run_times": ["melt and quenches on learned NEPs in LAMMPS, and an anneal on PET-MAD-S 1.6, 6 runs (120 to 122 atoms): 4,497 to 4,666 s each on 4 vCPUs (Intel Xeon).", "r²SCAN+rVV10 relaxation in VASP, 6 runs (120 to 122 atoms): 427 to 1,267 s each on 16 vCPUs (AMD EPYC, Intel Xeon).", "r²SCAN response to a field in VASP, 4 runs (120 to 122 atoms): 647 to 937 s each on 16 vCPUs (AMD EPYC).", "r²SCAN+rVV10 force constants in VASP, 2 runs (120 atoms): 466 to 569 s each on 16 vCPUs (AMD EPYC).", "r²SCAN+rVV10 elastic constants in VASP, 6 runs (120 to 122 atoms): 604 to 1,191 s each on 16 vCPUs (AMD EPYC, Intel Xeon).", "HSE06 levels in VASP, 4 runs (120 to 122 atoms): 41 to 96 s each on 16 vCPUs (AMD EPYC, Intel Xeon).", "r²SCAN optical spectrum in VASP, 4 runs (120 to 122 atoms): 112 to 148 s each on 16 vCPUs (AMD EPYC, Intel Xeon).", "a step, with no result: 4,518 s on 16 vCPUs (AMD EPYC).", "r²SCAN+rVV10 force constants in VASP, with no result: 525 s on 16 vCPUs (AMD EPYC)."]}